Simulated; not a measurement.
{"formula": "La2NiSiN", "space_group": "P2_1/m", "property": "Bader charges", "method": {"name": "r²SCAN, with Bader's analysis of the density", "program": "our DFT code", "known_error": "In our tests on over 100 crystals, our DFT code's and VASP's mean charges of an element differed by 0.01 e in the median, and by about 0.3 e at most, in perchlorates, where our DFT code's match a calculation with all the electrons."}, "notes": ["A Bader charge is not an oxidation state: in a salt it's usually smaller, and in an alloy it also counts how the atoms share the space.", "Our own script averages the atoms' charges, and gives any maximum of the density on a bond between two like atoms of a non-metal or metalloid to those atoms.", "Electrons between the atoms, as in an electride, count as an atom's unless the density has a maximum there."], "structure": {"cell": {"a": 6.547, "b": 3.891, "c": 8.52, "beta": 108.33}, "sites": [["La", "2e", 0.2095, 0.25, 0.3867], ["La", "2e", 0.2201, 0.25, 0.9635], ["Ni", "2e", 0.5313, 0.25, 0.7549], ["Si", "2e", 0.6721, 0.25, 0.3031], ["N", "2e", 0.8354, 0.25, 0.8351]], "relaxed_in": "r²SCAN", "starting_structure": "a calculated one from the Alexandria database"}, "values": {"mean_charges_e": {"La": 1.6, "Ni": -0.47, "Si": -1.07, "N": -1.66}, "mean_basin_volumes_Å3": {"La": 22.1, "Ni": 16.4, "Si": 27.5, "N": 14.9}}, "ground_state": {"method": "r²SCAN", "program": "our DFT code", "energy_above_hull_meV_per_atom": 92, "magnetic_order": "none"}, "run_times": {"this_property": ["Our DFT code, r²SCAN single point with Bader charges (10 atoms, 432 k-points): 24 s on 16 vCPUs (Intel Xeon)."]}}